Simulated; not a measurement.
{"material": "monolayer SnO on NbSe₂", "family": "contacts to monolayer semiconductors", "design": {"channel": "SnO", "contact": "NbSe2", "face": null}, "system": "monolayer SnO on NbSe₂", "channel": "SnO", "contact": "NbSe₂", "contact_structure": "2H", "contact_face": "(0001)", "method": "One unstrained sheet on a slab of the contact, relaxed in r²SCAN+rVV10 by our DFT code, with 0.1 eV of Gaussian smearing, from a structure that the learned potential PET-MAD had chosen and relaxed. The free sheet's HSE06 band edges, with spin–orbit shifts from r²SCAN in VASP, are placed by the electrostatic potential at the sheet's innermost atoms. The values are the cells' weighted mean.", "check_against_measurements": {"summary": "Against published spectra of 18 monolayers on clean conductors (such as those of Bruix et al.), hole barriers were 0.20 eV off (root mean square, and 0.64 at worst), and the change from one channel to another 0.13 eV off, while three monolayer transistors' electron barriers (Xing et al. and Liu et al.) were 0.16 to 0.63 eV under the calculated ones. The change from one contact to another is much less sure: in those spectra it was 0.23 eV off, no better than predicting no change (0.20), and in devices, mostly of thicker flakes that were calculated as one sheet, it was 0.34 eV off against 0.42, a gain that rests on one laboratory's series, with only 5 of 14 large calculated changes measured at half their size or more. One more measured contact gave no result, as its relaxation didn't settle. A later comparison, with one spectrum each of MoSSe, WSSe, PtTe₂, phosphorene, arsenene and PbI₂ (such as that of Sakano et al.), was worse: their hole barriers were 0.38 eV off (0.73 for phosphorene), and a change of channel 0.41 eV, against 0.73 for predicting none. Beyond those, only the dichalcogenides of Mo and W, PtSe₂, InSe and GaSe were compared. The other properties, the metallic compounds and most of the other contacts weren't.", "properties": {"electron barrier": {"bar": "missed, with an error of 0.23 eV in a change of contact in spectra, against 0.20 for predicting no change, though it met the bar in devices and, over all the spectra, for a change of channel", "least_change_taken_as_resolved": "0.45 eV"}, "hole barrier": {"bar": "missed, with an error of 0.23 eV in a change of contact in spectra, against 0.20 for predicting no change, though it met the bar in devices and, over all the spectra, for a change of channel", "least_change_taken_as_resolved": "0.45 eV"}}, "failed": {"a barrier's change between two contacts, against spectra": "an error in a change of 0.23 eV, against a bar of 0.40 and 0.20 for predicting no change, though it beat that against devices"}}, "limits": "This is an ideal, clean and static contact to an undoped sheet, unlike a metal that is evaporated straight onto one. The free sheet's edges are moved rigidly, which leaves out the contact's screening of the gap and the mixing of their states. Barriers read from transistors can be far lower. Only pure Fe, Co and Ni have spin, and no charge density wave is looked for, though a contact's free top layer can relax into one. The sheet can shift one thin slab's work function by up to about 0.3 eV.", "definitions": "The electron barrier is the sheet's conduction edge less the Fermi level, and the hole barrier the Fermi level less its valence edge. The spacing is between the two facing planes of atoms. The work of separation parts the two without letting either relax.", "free_sheet": {"structure": "litharge type", "lattice_A": [3.755, 3.755], "ionisation_energy_eV": 6.131, "electron_affinity_eV": 2.143}, "values": {"electron_barrier_eV": 3.026, "hole_barrier_eV": 0.962, "work_function_of_slab_underside_eV": 5.795, "vacuum_level_change_on_adding_sheet_eV": -0.602, "rigid_work_of_separation_J_per_m2": 0.264, "spacing_between_outer_planes_A": 3.438}, "cells": [{"contact_thickness": "2 layers", "contact_strains": [0.0277, -0.0111], "area_A2": 211.49, "weight": 0.758, "values": {"electron_barrier_eV": 3.063, "hole_barrier_eV": 0.925, "work_function_of_slab_underside_eV": 5.815, "vacuum_level_change_on_adding_sheet_eV": -0.587, "rigid_work_of_separation_J_per_m2": 0.26, "spacing_between_outer_planes_A": 3.441}, "largest_force_eV_per_A": 0.025, "structure_from_learned_potential": {"cell_A": [[3.755, 11.265, 0.0], [-18.774, 0.0, 0.0], [0.0, 0.0, 29.596]], "symbols": ["Sn", "Sn", "O", "O", "Sn", "Sn", "O", "O", "Sn", "Sn", "O", "O", "Sn", "Sn", "O", "O", "Sn", "Sn", "O", "O", "Sn", "Sn", "O", "O", "Sn", "Sn", "O", "O", "Sn", "Sn", "O", "O", "Sn", "Sn", "O", "O", "Sn", "Sn", "O", "O", "Sn", "Sn", "O", "O", "Sn", "Sn", "O", "O", "Sn", "Sn", "O", "O", "Sn", "Sn", "O", "O", "Sn", "Sn", "O", "O", "Se", "Se", "Se", "Se", "Se", "Se", "Se", "Se", "Se", "Se", "Se", "Se", "Se", "Se", "Se", "Se", "Se", "Se", "Se", "Se", "Nb", "Nb", "Nb", "Nb", "Nb", "Nb", "Nb", "Nb", "Nb", "Nb", "Nb", "Nb", "Nb", "Nb", "Nb", "Nb", "Nb", "Nb", "Nb", "Nb", "Se", "Se", "Se", "Se", "Se", "Se", "Se", "Se", "Se", "Se", "Se", "Se", "Se", "Se", "Se", "Se", "Se", "Se", "Se", "Se", "Se", "Se", "Se", "Se", "Se", "Se", "Se", "Se", "Se", "Se", "Se", "Se", "Se", "Se", "Se", "Se", "Se", "Se", "Se", "Se", "Nb", "Nb", "Nb", "Nb", "Nb", "Nb", "Nb", "Nb", "Nb", "Nb", "Nb", "Nb", "Nb", "Nb", "Nb", "Nb", "Nb", "Nb", "Nb", "Nb", "Se", "Se", "Se", "Se", "Se", "Se", "Se", "Se", "Se", "Se", "Se", "Se", "Se", "Se", "Se", "Se", "Se", "Se", "Se", "Se"], "positions_A": [[-19.83, 7.663, 22.561], [-17.956, 9.537, 20.19], [-19.838, 9.546, 21.394], [-17.968, 7.686, 21.386], [-19.779, 11.372, 22.596], [-17.862, 13.2, 20.203], [-19.728, 13.198, 21.388], [-17.866, 11.341, 21.453], [-19.744, 15.092, 22.54], [-17.905, 17.012, 20.186], [-19.75, 16.978, 21.405], [-17.864, 15.094, 21.352], [-16.002, 7.626, 22.43], [-14.144, 9.467, 20.001], [-16.002, 9.473, 21.232], [-14.134, 7.613, 21.236], [-15.919, 11.306, 22.476], [-14.19, 13.257, 20.045], [-15.968, 13.205, 21.37], [-14.099, 11.323, 21.186], [-15.986, 15.117, 22.504], [-14.259, 17.1, 20.12], [-16.076, 17.052, 21.418], [-14.196, 15.174, 21.214], [-12.205, 7.575, 22.294], [-10.344, 9.457, 19.925], [-12.201, 9.44, 21.125], [-10.323, 7.55, 21.105], [-12.214, 11.342, 22.296], [-10.449, 13.317, 19.935], [-12.298, 13.277, 21.192], [-10.401, 11.389, 21.042], [-12.294, 15.165, 22.349], [-10.455, 17.068, 19.972], [-12.344, 17.077, 21.201], [-10.466, 15.207, 21.141], [-8.501, 7.587, 22.325], [-6.606, 9.51, 20.036], [-8.508, 9.492, 21.184], [-6.607, 7.598, 21.189], [-8.581, 11.414, 22.297], [-6.639, 13.276, 20.001], [-8.586, 13.318, 21.122], [-6.694, 11.435, 21.197], [-8.564, 15.17, 22.302], [-6.577, 16.938, 19.955], [-8.512, 17.003, 21.062], [-6.642, 15.132, 21.228], [-4.821, 7.641, 22.495], [-2.924, 9.542, 20.206], [-4.831, 9.553, 21.357], [-2.938, 7.666, 21.364], [-4.864, 11.44, 22.477], [-2.824, 13.196, 20.176], [-4.778, 13.269, 21.227], [-2.919, 11.402, 21.454], [-4.768, 15.125, 22.409], [-2.773, 16.928, 20.09], [-4.689, 16.941, 21.176], [-2.817, 15.068, 21.339], [1.041, 9.026, 16.678], [1.812, 5.657, 16.694], [-2.338, 10.199, 16.702], [-1.59, 6.81, 16.752], [-0.857, 3.414, 16.756], [-0.12, 0.023, 16.725], [-4.992, 7.929, 16.768], [-4.263, 4.525, 16.75], [-3.51, 1.14, 16.704], [-8.381, 9.05, 16.692], [-7.656, 5.672, 16.672], [-6.886, 2.307, 16.662], [-11.762, 10.183, 16.678], [-11.011, 6.816, 16.646], [-10.241, 3.445, 16.651], [-9.478, 0.061, 16.722], [-14.368, 7.904, 16.669], [-13.592, 4.525, 16.671], [-12.851, 1.16, 16.689], [-16.24, 2.29, 16.692], [-0.975, 8.681, 15.059], [-0.225, 5.31, 15.092], [-4.356, 9.812, 15.088], [-3.605, 6.438, 15.12], [-2.85, 3.059, 15.094], [1.657, 10.948, 15.05], [-6.964, 7.577, 15.065], [-6.225, 4.21, 15.04], [-5.486, 0.816, 15.026], [-10.364, 8.714, 15.017], [-9.626, 5.332, 14.991], [-8.876, 1.929, 15.019], [-13.761, 9.825, 15.037], [-13.003, 6.427, 15.006], [-12.23, 3.039, 15.013], [-7.71, 10.94, 15.052], [-16.357, 7.544, 15.022], [-15.594, 4.176, 15.034], [-14.856, 0.811, 15.039], [-18.266, 1.927, 15.076], [1.016, 9.052, 13.399], [1.761, 5.653, 13.401], [-2.364, 10.17, 13.41], [-1.614, 6.786, 13.437], [-0.859, 3.426, 13.434], [-0.113, 0.054, 13.398], [-4.957, 7.918, 13.436], [-4.207, 4.559, 13.434], [-3.477, 1.182, 13.406], [-8.342, 9.049, 13.395], [-7.597, 5.696, 13.384], [-6.862, 2.314, 13.383], [-11.756, 10.194, 13.384], [-11.003, 6.823, 13.357], [-10.238, 3.42, 13.356], [-9.473, 0.019, 13.396], [-14.376, 7.932, 13.369], [-13.618, 4.528, 13.364], [-12.858, 1.141, 13.382], [-16.264, 2.287, 13.405], [0.501, 7.134, 10.304], [1.252, 3.755, 10.304], [-2.879, 8.261, 10.304], [-2.128, 4.881, 10.304], [-1.377, 1.502, 10.304], [3.129, 9.387, 10.304], [-5.507, 6.008, 10.304], [-4.756, 2.628, 10.304], [-0.25, 10.514, 10.304], [-8.886, 7.134, 10.304], [-8.136, 3.755, 10.304], [-7.385, 0.376, 10.304], [-12.266, 8.261, 10.304], [-11.515, 4.881, 10.304], [-10.764, 1.502, 10.304], [-6.258, 9.387, 10.304], [-14.894, 6.008, 10.304], [-14.143, 2.628, 10.304], [-9.638, 10.514, 10.304], [-16.772, 0.376, 10.304], [-0.876, 8.636, 8.66], [-0.125, 5.257, 8.66], [-4.256, 9.763, 8.66], [-3.504, 6.383, 8.66], [-2.754, 3.004, 8.66], [1.752, 10.889, 8.66], [-6.884, 7.51, 8.66], [-6.133, 4.13, 8.66], [-5.382, 0.751, 8.66], [-10.263, 8.636, 8.66], [-9.512, 5.257, 8.66], [-8.761, 1.877, 8.66], [-13.643, 9.763, 8.66], [-12.892, 6.383, 8.66], [-12.141, 3.004, 8.66], [-7.635, 10.889, 8.66], [-16.271, 7.51, 8.66], [-15.52, 4.13, 8.66], [-14.769, 0.751, 8.66], [-18.148, 1.877, 8.66], [0.501, 7.134, 7.0], [1.252, 3.755, 7.0], [-2.879, 8.261, 7.0], [-2.128, 4.881, 7.0], [-1.377, 1.502, 7.0], [3.129, 9.387, 7.0], [-5.507, 6.008, 7.0], [-4.756, 2.628, 7.0], [-0.25, 10.514, 7.0], [-8.886, 7.134, 7.0], [-8.136, 3.755, 7.0], [-7.385, 0.376, 7.0], [-12.266, 8.261, 7.0], [-11.515, 4.881, 7.0], [-10.764, 1.502, 7.0], [-6.258, 9.387, 7.0], [-14.894, 6.008, 7.0], [-14.143, 2.628, 7.0], [-9.638, 10.514, 7.0], [-16.772, 0.376, 7.0]]}, "structure_after_dft": {"cell_A": [[3.755, 11.265, 0.0], [-18.774, 0.0, 0.0], [0.0, 0.0, 29.596]], "symbols": ["Sn", "Sn", "O", "O", "Sn", "Sn", "O", "O", "Sn", "Sn", "O", "O", "Sn", "Sn", "O", "O", "Sn", "Sn", "O", "O", "Sn", "Sn", "O", "O", "Sn", "Sn", "O", "O", "Sn", "Sn", "O", "O", "Sn", "Sn", "O", "O", "Sn", "Sn", "O", "O", "Sn", "Sn", "O", "O", "Sn", "Sn", "O", "O", "Sn", "Sn", "O", "O", "Sn", "Sn", "O", "O", "Sn", "Sn", "O", "O", "Se", "Se", "Se", "Se", "Se", "Se", "Se", "Se", "Se", "Se", "Se", "Se", "Se", "Se", "Se", "Se", "Se", "Se", "Se", "Se", "Nb", "Nb", "Nb", "Nb", "Nb", "Nb", "Nb", "Nb", "Nb", "Nb", "Nb", "Nb", "Nb", "Nb", "Nb", "Nb", "Nb", "Nb", "Nb", "Nb", "Se", "Se", "Se", "Se", "Se", "Se", "Se", "Se", "Se", "Se", "Se", "Se", "Se", "Se", "Se", "Se", "Se", "Se", "Se", "Se", "Se", "Se", "Se", "Se", "Se", "Se", "Se", "Se", "Se", "Se", "Se", "Se", "Se", "Se", "Se", "Se", "Se", "Se", "Se", "Se", "Nb", "Nb", "Nb", "Nb", "Nb", "Nb", "Nb", "Nb", "Nb", "Nb", "Nb", "Nb", "Nb", "Nb", "Nb", "Nb", "Nb", "Nb", "Nb", "Nb", "Se", "Se", "Se", "Se", "Se", "Se", "Se", "Se", "Se", "Se", "Se", "Se", "Se", "Se", "Se", "Se", "Se", "Se", "Se", "Se"], "positions_A": [[-19.82, 7.68, 22.586], [-17.969, 9.559, 20.201], [-19.844, 9.561, 21.41], [-17.981, 7.705, 21.37], [-19.768, 11.363, 22.646], [-17.851, 13.197, 20.261], [-19.704, 13.179, 21.438], [-17.848, 11.326, 21.491], [-19.726, 15.066, 22.61], [-17.916, 17.014, 20.256], [-19.738, 16.962, 21.489], [-17.843, 15.079, 21.404], [-16.009, 7.632, 22.411], [-14.12, 9.466, 20.013], [-15.987, 9.468, 21.205], [-14.128, 7.604, 21.224], [-15.897, 11.281, 22.494], [-14.184, 13.244, 20.066], [-15.942, 13.182, 21.4], [-14.067, 11.3, 21.197], [-15.96, 15.111, 22.532], [-14.289, 17.111, 20.127], [-16.073, 17.06, 21.454], [-14.198, 15.173, 21.2], [-12.199, 7.544, 22.283], [-10.315, 9.425, 19.951], [-12.17, 9.408, 21.136], [-10.29, 7.511, 21.122], [-12.191, 11.33, 22.302], [-10.457, 13.317, 19.941], [-12.286, 13.276, 21.204], [-10.393, 11.379, 21.023], [-12.297, 15.187, 22.333], [-10.471, 17.082, 19.948], [-12.363, 17.098, 21.171], [-10.487, 15.231, 21.102], [-8.495, 7.566, 22.372], [-6.609, 9.505, 20.101], [-8.504, 9.48, 21.241], [-6.595, 7.584, 21.237], [-8.602, 11.429, 22.318], [-6.648, 13.277, 20.036], [-8.61, 13.341, 21.132], [-6.719, 11.451, 21.225], [-8.587, 15.2, 22.286], [-6.533, 16.917, 19.971], [-8.508, 16.999, 20.996], [-6.643, 15.13, 21.256], [-4.822, 7.646, 22.56], [-2.946, 9.558, 20.27], [-4.85, 9.572, 21.422], [-2.951, 7.68, 21.414], [-4.882, 11.463, 22.523], [-2.808, 13.186, 20.233], [-4.785, 13.269, 21.236], [-2.927, 11.411, 21.52], [-4.77, 15.103, 22.452], [-2.746, 16.904, 20.17], [-4.659, 16.91, 21.23], [-2.795, 15.036, 21.408], [1.122, 9.042, 16.571], [1.876, 5.682, 16.65], [-2.261, 10.233, 16.667], [-1.505, 6.815, 16.695], [-0.767, 3.44, 16.762], [-0.015, 0.052, 16.675], [-4.886, 7.933, 16.771], [-4.15, 4.537, 16.676], [-3.419, 1.168, 16.647], [-8.278, 9.055, 16.65], [-7.576, 5.711, 16.658], [-6.803, 2.34, 16.575], [-11.702, 10.224, 16.669], [-10.937, 6.863, 16.59], [-10.155, 3.48, 16.652], [-9.374, 0.055, 16.67], [-14.277, 7.943, 16.672], [-13.486, 4.534, 16.638], [-12.757, 1.17, 16.722], [-16.162, 2.308, 16.629], [-0.967, 8.699, 15.009], [-0.15, 5.278, 15.044], [-4.252, 9.748, 15.039], [-3.543, 6.509, 15.056], [-2.688, 3.07, 15.037], [1.763, 11.019, 14.995], [-6.808, 7.582, 15.035], [-6.142, 4.299, 15.0], [-5.387, 0.806, 14.972], [-10.278, 8.808, 14.996], [-9.525, 5.324, 14.972], [-8.864, 1.951, 14.988], [-13.681, 9.813, 14.998], [-12.998, 6.463, 14.978], [-12.124, 2.991, 15.0], [-7.657, 11.008, 15.028], [-16.201, 7.535, 14.977], [-15.497, 4.244, 15.005], [-14.692, 0.814, 15.025], [-18.237, 1.992, 15.032], [1.098, 9.064, 13.383], [1.836, 5.671, 13.354], [-2.292, 10.204, 13.337], [-1.525, 6.791, 13.389], [-0.766, 3.445, 13.335], [-0.004, 0.072, 13.355], [-4.874, 7.924, 13.338], [-4.116, 4.558, 13.401], [-3.395, 1.204, 13.347], [-8.246, 9.059, 13.391], [-7.536, 5.728, 13.34], [-6.796, 2.343, 13.37], [-11.685, 10.23, 13.349], [-10.924, 6.856, 13.368], [-10.166, 3.458, 13.312], [-9.385, 0.02, 13.378], [-14.278, 7.959, 13.289], [-13.508, 4.527, 13.342], [-12.765, 1.156, 13.315], [-16.168, 2.298, 13.409], [0.501, 7.134, 10.321], [1.252, 3.755, 10.321], [-2.879, 8.261, 10.321], [-2.128, 4.881, 10.321], [-1.377, 1.502, 10.321], [3.129, 9.387, 10.321], [-5.507, 6.008, 10.321], [-4.756, 2.628, 10.321], [-0.25, 10.514, 10.321], [-8.886, 7.134, 10.321], [-8.136, 3.755, 10.321], [-7.385, 0.376, 10.321], [-12.266, 8.261, 10.321], [-11.515, 4.881, 10.321], [-10.764, 1.502, 10.321], [-6.258, 9.387, 10.321], [-14.894, 6.008, 10.321], [-14.143, 2.628, 10.321], [-9.638, 10.514, 10.321], [-16.772, 0.376, 10.321], [-0.876, 8.636, 8.676], [-0.125, 5.257, 8.676], [-4.256, 9.763, 8.676], [-3.504, 6.383, 8.676], [-2.754, 3.004, 8.676], [1.752, 10.889, 8.676], [-6.884, 7.51, 8.676], [-6.133, 4.13, 8.676], [-5.382, 0.751, 8.676], [-10.263, 8.636, 8.676], [-9.512, 5.257, 8.676], [-8.761, 1.877, 8.676], [-13.643, 9.763, 8.676], [-12.892, 6.383, 8.676], [-12.141, 3.004, 8.676], [-7.635, 10.889, 8.676], [-16.271, 7.51, 8.676], [-15.52, 4.13, 8.676], [-14.769, 0.751, 8.676], [-18.148, 1.877, 8.676], [0.501, 7.134, 7.011], [1.252, 3.755, 7.011], [-2.879, 8.261, 7.011], [-2.128, 4.881, 7.011], [-1.377, 1.502, 7.011], [3.129, 9.387, 7.011], [-5.507, 6.008, 7.011], [-4.756, 2.628, 7.011], [-0.25, 10.514, 7.011], [-8.886, 7.134, 7.011], [-8.136, 3.755, 7.011], [-7.385, 0.376, 7.011], [-12.266, 8.261, 7.011], [-11.515, 4.881, 7.011], [-10.764, 1.502, 7.011], [-6.258, 9.387, 7.011], [-14.894, 6.008, 7.011], [-14.143, 2.628, 7.011], [-9.638, 10.514, 7.011], [-16.772, 0.376, 7.011]]}}, {"contact_thickness": "2 layers", "contact_strains": [-0.021, -0.0311], "area_A2": 197.39, "weight": 0.242, "values": {"electron_barrier_eV": 2.91, "hole_barrier_eV": 1.078, "work_function_of_slab_underside_eV": 5.731, "vacuum_level_change_on_adding_sheet_eV": -0.649, "rigid_work_of_separation_J_per_m2": 0.275, "spacing_between_outer_planes_A": 3.43}, "largest_force_eV_per_A": 0.031, "structure_from_learned_potential": {"cell_A": [[-11.265, 7.51, 0.0], [-3.755, -15.019, 0.0], [0.0, 0.0, 29.659]], "symbols": ["Sn", "Sn", "O", "O", "Sn", "Sn", "O", "O", "Sn", "Sn", "O", "O", "Sn", "Sn", "O", "O", "Sn", "Sn", "O", "O", "Sn", "Sn", "O", "O", "Sn", "Sn", "O", "O", "Sn", "Sn", "O", "O", "Sn", "Sn", "O", "O", "Sn", "Sn", "O", "O", "Sn", "Sn", "O", "O", "Sn", "Sn", "O", "O", "Sn", "Sn", "O", "O", "Sn", "Sn", "O", "O", "Se", "Se", "Se", "Se", "Se", "Se", "Se", "Se", "Se", "Se", "Se", "Se", "Se", "Se", "Se", "Se", "Se", "Se", "Se", "Se", "Nb", "Nb", "Nb", "Nb", "Nb", "Nb", "Nb", "Nb", "Nb", "Nb", "Nb", "Nb", "Nb", "Nb", "Nb", "Nb", "Nb", "Nb", "Nb", "Nb", "Se", "Se", "Se", "Se", "Se", "Se", "Se", "Se", "Se", "Se", "Se", "Se", "Se", "Se", "Se", "Se", "Se", "Se", "Se", "Se", "Se", "Se", "Se", "Se", "Se", "Se", "Se", "Se", "Se", "Se", "Se", "Se", "Se", "Se", "Se", "Se", "Se", "Se", "Se", "Se", "Nb", "Nb", "Nb", "Nb", "Nb", "Nb", "Nb", "Nb", "Nb", "Nb", "Nb", "Nb", "Nb", "Nb", "Nb", "Nb", "Nb", "Nb", "Nb", "Nb", "Se", "Se", "Se", "Se", "Se", "Se", "Se", "Se", "Se", "Se", "Se", "Se", "Se", "Se", "Se", "Se", "Se", "Se", "Se", "Se"], "positions_A": [[-21.891, -12.348, 22.524], [-19.978, -10.467, 20.204], [-21.898, -10.474, 21.335], [-20.016, -12.354, 21.361], [-21.907, -8.62, 22.543], [-19.97, -6.72, 20.26], [-21.893, -6.737, 21.38], [-20.008, -8.604, 21.42], [-21.905, -4.876, 22.587], [-19.999, -2.983, 20.253], [-21.9, -2.991, 21.423], [-20.009, -4.85, 21.458], [-21.893, -1.106, 22.585], [-20.034, 0.783, 20.205], [-21.912, 0.773, 21.406], [-20.022, -1.087, 21.409], [-18.156, -16.117, 22.628], [-16.318, -14.248, 20.238], [-18.163, -14.243, 21.463], [-16.301, -16.129, 21.422], [-18.169, -12.362, 22.596], [-16.287, -10.477, 20.253], [-18.152, -10.482, 21.448], [-16.295, -12.364, 21.424], [-18.155, -8.624, 22.636], [-16.279, -6.734, 20.292], [-18.137, -6.73, 21.511], [-16.278, -8.62, 21.474], [-18.143, -4.839, 22.646], [-16.255, -2.993, 20.27], [-18.138, -2.969, 21.454], [-16.273, -4.856, 21.482], [-18.143, -1.07, 22.58], [-16.237, 0.762, 20.211], [-18.136, 0.786, 21.365], [-16.262, -1.099, 21.431], [-14.406, -16.124, 22.564], [-12.525, -14.245, 20.206], [-14.423, -14.249, 21.386], [-12.533, -16.119, 21.391], [-14.411, -12.392, 22.584], [-12.524, -10.51, 20.25], [-14.404, -10.505, 21.438], [-12.524, -12.388, 21.431], [-14.398, -8.645, 22.632], [-12.556, -6.756, 20.273], [-14.412, -6.753, 21.493], [-12.524, -8.633, 21.451], [-14.401, -4.876, 22.659], [-12.571, -3.01, 20.271], [-14.408, -2.995, 21.507], [-12.537, -4.88, 21.469], [-10.628, -4.861, 22.58], [-8.786, -2.972, 20.188], [-10.665, -2.986, 21.405], [-8.765, -4.844, 21.386], [0.022, -0.033, 16.916], [-2.848, 1.864, 16.948], [-3.027, -1.521, 16.965], [-3.201, -4.905, 16.979], [-3.374, -8.287, 16.96], [-3.551, -11.671, 16.94], [-5.671, 3.73, 16.857], [-5.87, 0.353, 16.871], [-6.065, -3.022, 16.878], [-6.247, -6.396, 16.902], [-6.424, -9.774, 16.926], [-8.429, 5.634, 16.842], [-8.629, 2.252, 16.836], [-8.825, -1.138, 16.837], [-9.022, -4.528, 16.842], [-9.225, -7.911, 16.853], [-11.42, 4.095, 16.886], [-11.6, 0.73, 16.849], [-11.791, -2.63, 16.845], [-11.985, -6.004, 16.84], [-1.954, 0.112, 15.257], [-4.754, 1.975, 15.198], [-4.938, -1.399, 15.216], [-5.123, -4.776, 15.235], [-5.317, -8.151, 15.245], [-5.51, -11.528, 15.252], [-7.588, 3.88, 15.131], [-7.782, 0.494, 15.133], [-7.976, -2.892, 15.138], [-8.155, -6.282, 15.156], [-8.329, -9.662, 15.177], [-10.393, 5.747, 15.181], [-10.567, 2.372, 15.144], [-10.748, -1.006, 15.126], [-10.941, -4.377, 15.128], [-11.142, -7.76, 15.132], [-2.149, -3.268, 15.258], [-2.34, -6.642, 15.243], [-13.788, -2.514, 15.226], [-13.97, -5.894, 15.206], [-0.029, -0.007, 13.52], [-2.798, 1.859, 13.537], [-2.992, -1.519, 13.542], [-3.189, -4.892, 13.54], [-3.386, -8.27, 13.536], [-3.584, -11.649, 13.528], [-5.619, 3.721, 13.478], [-5.803, 0.343, 13.495], [-5.988, -3.034, 13.511], [-6.174, -6.408, 13.522], [-6.361, -9.784, 13.53], [-8.473, 5.63, 13.452], [-8.644, 2.245, 13.433], [-8.823, -1.141, 13.426], [-9.008, -4.533, 13.437], [-9.193, -7.919, 13.456], [-11.492, 4.128, 13.504], [-11.682, 0.748, 13.485], [-11.867, -2.631, 13.472], [-12.047, -6.009, 13.466], [-1.064, -1.627, 10.395], [-3.88, 0.25, 10.395], [-4.068, -3.129, 10.395], [-4.256, -6.508, 10.395], [-4.443, -9.888, 10.395], [-4.631, -13.267, 10.395], [-6.696, 2.128, 10.395], [-6.884, -1.252, 10.395], [-7.072, -4.631, 10.395], [-7.259, -8.01, 10.395], [-7.447, -11.39, 10.395], [-9.512, 4.005, 10.395], [-9.7, 0.626, 10.395], [-9.888, -2.754, 10.395], [-10.076, -6.133, 10.395], [-10.263, -9.512, 10.395], [-1.252, -5.006, 10.395], [-12.704, -0.876, 10.395], [-12.892, -4.256, 10.395], [-13.08, -7.635, 10.395], [-1.94, 0.125, 8.706], [-4.756, 2.003, 8.706], [-4.944, -1.377, 8.706], [-5.132, -4.756, 8.706], [-5.319, -8.136, 8.706], [-5.507, -11.515, 8.706], [-7.572, 3.88, 8.706], [-7.76, 0.501, 8.706], [-7.948, -2.879, 8.706], [-8.136, -6.258, 8.706], [-8.323, -9.638, 8.706], [-10.388, 5.758, 8.706], [-10.576, 2.378, 8.706], [-10.764, -1.001, 8.706], [-10.952, -4.381, 8.706], [-11.14, -7.76, 8.706], [-2.128, -3.254, 8.706], [-2.316, -6.634, 8.706], [-13.768, -2.503, 8.706], [-13.956, -5.883, 8.706], [-1.064, -1.627, 7.0], [-3.88, 0.25, 7.0], [-4.068, -3.129, 7.0], [-4.256, -6.508, 7.0], [-4.443, -9.888, 7.0], [-4.631, -13.267, 7.0], [-6.696, 2.128, 7.0], [-6.884, -1.252, 7.0], [-7.072, -4.631, 7.0], [-7.259, -8.01, 7.0], [-7.447, -11.39, 7.0], [-9.512, 4.005, 7.0], [-9.7, 0.626, 7.0], [-9.888, -2.754, 7.0], [-10.076, -6.133, 7.0], [-10.263, -9.512, 7.0], [-1.252, -5.006, 7.0], [-12.704, -0.876, 7.0], [-12.892, -4.256, 7.0], [-13.08, -7.635, 7.0]]}, "structure_after_dft": {"cell_A": [[-11.265, 7.51, 0.0], [-3.755, -15.019, 0.0], [0.0, 0.0, 29.659]], "symbols": ["Sn", "Sn", "O", "O", "Sn", "Sn", "O", "O", "Sn", "Sn", "O", "O", "Sn", "Sn", "O", "O", "Sn", "Sn", "O", "O", "Sn", "Sn", "O", "O", "Sn", "Sn", "O", "O", "Sn", "Sn", "O", "O", "Sn", "Sn", "O", "O", "Sn", "Sn", "O", "O", "Sn", "Sn", "O", "O", "Sn", "Sn", "O", "O", "Sn", "Sn", "O", "O", "Sn", "Sn", "O", "O", "Se", "Se", "Se", "Se", "Se", "Se", "Se", "Se", "Se", "Se", "Se", "Se", "Se", "Se", "Se", "Se", "Se", "Se", "Se", "Se", "Nb", "Nb", "Nb", "Nb", "Nb", "Nb", "Nb", "Nb", "Nb", "Nb", "Nb", "Nb", "Nb", "Nb", "Nb", "Nb", "Nb", "Nb", "Nb", "Nb", "Se", "Se", "Se", "Se", "Se", "Se", "Se", "Se", "Se", "Se", "Se", "Se", "Se", "Se", "Se", "Se", "Se", "Se", "Se", "Se", "Se", "Se", "Se", "Se", "Se", "Se", "Se", "Se", "Se", "Se", "Se", "Se", "Se", "Se", "Se", "Se", "Se", "Se", "Se", "Se", "Nb", "Nb", "Nb", "Nb", "Nb", "Nb", "Nb", "Nb", "Nb", "Nb", "Nb", "Nb", "Nb", "Nb", "Nb", "Nb", "Nb", "Nb", "Nb", "Nb", "Se", "Se", "Se", "Se", "Se", "Se", "Se", "Se", "Se", "Se", "Se", "Se", "Se", "Se", "Se", "Se", "Se", "Se", "Se", "Se"], "positions_A": [[-21.889, -12.338, 22.589], [-19.954, -10.486, 20.274], [-21.872, -10.478, 21.388], [-19.993, -12.357, 21.46], [-21.882, -8.609, 22.579], [-19.953, -6.726, 20.278], [-21.867, -6.736, 21.397], [-19.984, -8.608, 21.452], [-21.882, -4.855, 22.575], [-19.98, -2.953, 20.25], [-21.885, -2.975, 21.397], [-19.992, -4.838, 21.431], [-21.892, -1.095, 22.574], [-20.002, 0.808, 20.239], [-21.903, 0.787, 21.397], [-20.01, -1.07, 21.42], [-18.145, -16.123, 22.664], [-16.31, -14.245, 20.278], [-18.142, -14.243, 21.516], [-16.286, -16.127, 21.457], [-18.136, -12.368, 22.67], [-16.292, -10.488, 20.302], [-18.126, -10.489, 21.526], [-16.272, -12.375, 21.469], [-18.134, -8.605, 22.673], [-16.277, -6.734, 20.301], [-18.127, -6.724, 21.52], [-16.266, -8.618, 21.486], [-18.14, -4.826, 22.647], [-16.254, -2.972, 20.295], [-18.13, -2.952, 21.469], [-16.266, -4.85, 21.477], [-18.143, -1.063, 22.615], [-16.222, 0.782, 20.284], [-18.127, 0.802, 21.422], [-16.255, -1.088, 21.47], [-14.384, -16.127, 22.581], [-12.499, -14.256, 20.227], [-14.392, -14.257, 21.394], [-12.5, -16.122, 21.416], [-14.376, -12.395, 22.597], [-12.52, -10.508, 20.244], [-14.388, -10.508, 21.44], [-12.499, -12.386, 21.414], [-14.378, -8.636, 22.627], [-12.547, -6.745, 20.265], [-14.398, -6.746, 21.478], [-12.515, -8.626, 21.424], [-14.394, -4.872, 22.651], [-12.564, -2.985, 20.284], [-14.401, -2.982, 21.508], [-12.532, -4.864, 21.449], [-10.632, -4.849, 22.58], [-8.747, -2.966, 20.222], [-10.646, -2.976, 21.394], [-8.751, -4.833, 21.418], [0.023, -0.0, 16.813], [-2.843, 1.906, 16.896], [-3.015, -1.496, 16.926], [-3.191, -4.864, 16.915], [-3.382, -8.275, 16.92], [-3.56, -11.632, 16.937], [-5.679, 3.752, 16.759], [-5.894, 0.381, 16.849], [-6.077, -2.991, 16.792], [-6.282, -6.377, 16.884], [-6.441, -9.75, 16.862], [-8.439, 5.68, 16.78], [-8.637, 2.272, 16.798], [-8.84, -1.104, 16.795], [-9.051, -4.517, 16.814], [-9.25, -7.878, 16.85], [-11.435, 4.125, 16.854], [-11.614, 0.761, 16.735], [-11.82, -2.613, 16.8], [-12.005, -5.979, 16.762], [-1.998, 0.147, 15.206], [-4.755, 1.927, 15.16], [-4.913, -1.316, 15.191], [-5.127, -4.824, 15.213], [-5.311, -8.079, 15.22], [-5.456, -11.472, 15.216], [-7.657, 3.921, 15.086], [-7.785, 0.526, 15.097], [-8.062, -2.89, 15.114], [-8.2, -6.292, 15.127], [-8.364, -9.574, 15.137], [-10.397, 5.698, 15.122], [-10.55, 2.457, 15.092], [-10.764, -1.052, 15.078], [-10.96, -4.318, 15.079], [-11.106, -7.704, 15.076], [-2.128, -3.22, 15.201], [-2.417, -6.639, 15.188], [-13.809, -2.535, 15.174], [-13.986, -5.806, 15.149], [-0.032, 0.024, 13.511], [-2.804, 1.904, 13.508], [-3.006, -1.494, 13.494], [-3.205, -4.856, 13.511], [-3.412, -8.26, 13.492], [-3.608, -11.607, 13.439], [-5.626, 3.745, 13.478], [-5.824, 0.362, 13.436], [-6.002, -3.008, 13.54], [-6.207, -6.385, 13.486], [-6.38, -9.753, 13.524], [-8.475, 5.668, 13.399], [-8.645, 2.255, 13.384], [-8.826, -1.117, 13.396], [-9.022, -4.523, 13.397], [-9.202, -7.882, 13.372], [-11.512, 4.152, 13.42], [-11.69, 0.773, 13.483], [-11.895, -2.615, 13.402], [-12.061, -5.986, 13.422], [-1.064, -1.627, 10.41], [-3.88, 0.25, 10.41], [-4.068, -3.129, 10.41], [-4.256, -6.508, 10.41], [-4.443, -9.888, 10.41], [-4.631, -13.267, 10.41], [-6.696, 2.128, 10.41], [-6.884, -1.252, 10.41], [-7.072, -4.631, 10.41], [-7.259, -8.01, 10.41], [-7.447, -11.39, 10.41], [-9.512, 4.005, 10.41], [-9.7, 0.626, 10.41], [-9.888, -2.754, 10.41], [-10.076, -6.133, 10.41], [-10.263, -9.512, 10.41], [-1.252, -5.006, 10.41], [-12.704, -0.876, 10.41], [-12.892, -4.256, 10.41], [-13.08, -7.635, 10.41], [-1.94, 0.125, 8.727], [-4.756, 2.003, 8.727], [-4.944, -1.377, 8.727], [-5.132, -4.756, 8.727], [-5.319, -8.136, 8.727], [-5.507, -11.515, 8.727], [-7.572, 3.88, 8.727], [-7.76, 0.501, 8.727], [-7.948, -2.879, 8.727], [-8.136, -6.258, 8.727], [-8.323, -9.638, 8.727], [-10.388, 5.758, 8.727], [-10.576, 2.378, 8.727], [-10.764, -1.001, 8.727], [-10.952, -4.381, 8.727], [-11.14, -7.76, 8.727], [-2.128, -3.254, 8.727], [-2.316, -6.634, 8.727], [-13.768, -2.503, 8.727], [-13.956, -5.883, 8.727], [-1.064, -1.627, 7.023], [-3.88, 0.25, 7.023], [-4.068, -3.129, 7.023], [-4.256, -6.508, 7.023], [-4.443, -9.888, 7.023], [-4.631, -13.267, 7.023], [-6.696, 2.128, 7.023], [-6.884, -1.252, 7.023], [-7.072, -4.631, 7.023], [-7.259, -8.01, 7.023], [-7.447, -11.39, 7.023], [-9.512, 4.005, 7.023], [-9.7, 0.626, 7.023], [-9.888, -2.754, 7.023], [-10.076, -6.133, 7.023], [-10.263, -9.512, 7.023], [-1.252, -5.006, 7.023], [-12.704, -0.876, 7.023], [-12.892, -4.256, 7.023], [-13.08, -7.635, 7.023]]}}], "notes_on_the_results": {"notes": ["in the first cell, the contact's top layer has distorted, by up to 0.11 Å, as in a charge density wave that fits this cell or by the sheet's pull, while the slab's bottom was held flat, so the barriers and the step in the vacuum level include any change that this makes in the contact", "in the second cell, the contact's top layer has distorted, by up to 0.11 Å, as in a charge density wave that fits this cell or by the sheet's pull, while the slab's bottom was held flat, so the barriers and the step in the vacuum level include any change that this makes in the contact"]}, "run_times": ["starting structure from the learned potential PET-MAD, 2 runs (176 to 180 atoms): 90 to 130 s each on 16 vCPUs (AMD EPYC, Intel Xeon).", "r²SCAN+rVV10 relaxation in our DFT code, 3 runs (176 to 180 atoms): 2,365 to 6,072 s each on 60 vCPUs (AMD EPYC, Intel Xeon).", "r²SCAN+rVV10 single point in our DFT code, 2 runs (176 to 180 atoms): 327 to 350 s each on 60 vCPUs (AMD EPYC).", "r²SCAN+rVV10 single points on the whole and its two parts in our DFT code, 2 runs (176 to 180 atoms): 484 to 593 s each on 60 vCPUs (AMD EPYC)."]}